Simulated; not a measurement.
{"formula": "Cu9Au2Ge", "space_group": "P4/mmm", "property": "relaxed structure and formation energy", "method": {"name": "r²SCAN", "program": "dft", "known_error": "On alloys and other crystals with few anions or none in our tests, it missed measured formation enthalpies by 0.05 eV per atom and volumes by 1.5% on average. Its competing phases and elements may have used any of our builds. Put on one zero, their energies agreed within 0.13 meV per atom in nine of ten, but about one magnetic run in fifty ended in another state."}, "notes": ["A learned potential took the relaxation's first steps, and DFT finished it. No distortion of lower symmetry was looked for, except any that an order of spins or orbitals brings, so the crystal may be unstable against one.", "The values with spin–orbit coupling rest on a further run, with no atom moved. All the others leave it out.", "The hull is built from a list of measured and predicted phases of these elements, in the same method. Most of those were relaxed by a learned potential and then loosely by DFT, which in a few left the potential's cell as it was.", "In our tests the cohesive energies of 22 transition metals missed by 0.4 eV per atom on average, and a compound carries its elements' errors in proportion.", "The states at the Fermi level are averaged over about 0.1 eV.", "A label such as Cu1 counts that element's sites, in the structure's order.", "The formation energy is relative to fcc Cu, fcc Au and diamond Ge.", "Our list of phases has no other structure of this formula, so none was compared."], "values": {"formation_energy_eV_per_atom": -0.011, "energy_above_hull_meV_per_atom": 16, "cohesive_energy_eV_per_atom": 3.83, "band_gap_eV": 0.0, "states_at_fermi_level_per_eV_per_atom": 0.3, "unenhanced_sommerfeld_coefficient_mJ_per_K2_per_mol_of_atoms": 0.7, "density_g_per_cm3": 11.21, "volume_Å3_per_atom": 12.82, "magnetic_order": "none", "formation_energy_with_spin_orbit_eV_per_atom": -0.02, "band_gap_with_spin_orbit_eV": 0.0, "states_at_fermi_level_with_spin_orbit_per_eV_per_atom": 0.3, "dimensions_of_bonding": 3, "is_polar": false, "nearest_neighbours_Å": {"Cu–Cu": 2.57, "Cu–Ge": 2.57, "Cu–Au": 2.63}, "neighbours": {"Cu1": "8 Cu at 2.57 Å and 4 Ge at 2.64 Å [cuboctahedron]", "Cu2": "4 Au at 2.63 Å and 8 Cu (4 at 2.64 and 4 at 2.66 Å) [cuboctahedron]", "Cu3": "8 Cu (4 at 2.64 and 4 at 2.66 Å) and 4 Au at 2.64 Å [cuboctahedron]", "Cu4": "8 Cu (2 at 2.57 and 6 at 2.64 Å), 2 Ge at 2.57 Å and 2 Au at 2.66 Å [cuboctahedron]", "Au": "12 Cu (4 at 2.63, 4 at 2.64 and 4 at 2.66 Å) [cuboctahedron]", "Ge": "12 Cu (8 at 2.57 and 4 at 2.64 Å) [cuboctahedron]"}, "shortest_distances_of_other_pairs_Å": {"Au–Ge": 3.66, "Au–Au": 3.71, "Ge–Ge": 3.74}, "lowest_mixture_of_other_formulas": [{"formula": "Cu3Au", "space_group": "Pm-3m", "share_of_atoms": 0.667, "formation_energy_eV_per_atom": -0.041, "structure_is_from": "the Materials Project"}, {"formula": "Cu", "share_of_atoms": 0.25}, {"formula": "Ge", "share_of_atoms": 0.083}], "energy_above_that_mixture_meV_per_atom": 16}, "structure": {"cell": {"a": 3.736, "c": 11.023}, "sites": [["Cu", "1a", 0, 0, 0], ["Cu", "2e", 0, 0.5, 0.5], ["Cu", "2g", 0, 0, 0.3287], ["Cu", "4i", 0, 0.5, 0.1598], ["Au", "2h", 0.5, 0.5, 0.3319], ["Ge", "1c", 0.5, 0.5, 0]], "relaxed_in": "r²SCAN", "before_relaxation": {"source": "a calculated one from the Alexandria database", "space_group": "P4/mmm", "cell": {"a": 3.794, "c": 11.117}, "sites": [["Cu", "1a", 0, 0, 0], ["Cu", "2e", 0, 0.5, 0.5], ["Cu", "2g", 0, 0, 0.3283], ["Cu", "4i", 0, 0.5, 0.1594], ["Au", "2h", 0.5, 0.5, 0.3322], ["Ge", "1c", 0.5, 0.5, 0]]}}, "notes_on_the_results": {"notes": ["The relaxed crystal is itself among the listed phases, one from Alexandria.", "No lower state came from starting with parallel spins."]}, "run_times": {"relaxation_and_ground_state": ["The learned potential PET-MAD, first guess at the structure, which DFT may not use (12 atoms): 14 s on 4 vCPUs (Intel Xeon).", "r²SCAN single point, 5 runs (12 atoms): from 9 s (196 k-points, light settings) to 23 s (588 k-points) on 4 vCPUs (AMD EPYC), summing to 72 s.", "r²SCAN relaxation (12 atoms, 256 k-points, 5 steps): 8 s on 16 vCPUs (AMD EPYC).", "r²SCAN single point with band energies (12 atoms, 288 k-points, bands at 149 k-points): 14 s on 16 vCPUs (AMD EPYC).", "r²SCAN single point with density of states (12 atoms, 128 k-points, 1,024-point k-mesh for the density of states): 27 s on 4 vCPUs (AMD EPYC).", "r²SCAN+SOC single point with density of states (12 atoms, 128 k-points, 1,024-point k-mesh for the density of states): 30 s on 16 vCPUs (Intel Xeon).", "Together these used 21 vCPU-minutes."]}}